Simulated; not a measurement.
{"material": "Al(111) on BeAl₂O₄(101) (olivine structure)", "family": "metal films on oxides and halides", "design": {"metal": "Al(111)", "substrate": "BeAl2O4(101)"}, "interface": "Al(111) on BeAl₂O₄(101) (olivine structure)", "metal_structure": "fcc", "model": "A clean film on a clean face, at 0 K. It is strained to a common cell with at least six of its atoms to a layer, and never to a smaller one or a multiple of that, even where the two lattices match, so it usually meets the face at many different sites. The work of adhesion is the work to part them, or twice the metal's surface energy if that is less. The contact angle follows from it by the Young–Dupré equation.", "method": "r²SCAN+rVV10 with PAW at 450 eV, in the DFT code. The learned potential PET-MAD searched for the face's reconstruction and the film's placing, and DFT relaxed the lowest that it found, with the ceramic's lower half held and the film's outer layers rigid. There is no dipole correction. Each material's crystal and surface energy, and an insulator's band edges, were calculated once beforehand, and aren't among this design's timed runs.", "check_against_measurements": {"summary": "The work of adhesion was compared with published wetting, mostly read at second hand (Harding 1970, Ogino 1973, Li 1992, Gladkikh 2015, and others). Nearly all is of liquid drops, whose works were divided by 0.78, the median ratio of the liquids' measured tensions to the calculated surface energies. On 46 pairs, changes were 0.73 J/m² off, against 0.84 for predicting none, but changes of substrate alone were no better than predicting none, and Fe, Co and Ni on silica came out about 1 J/m² too low. So the least change is supported only for a change of metal. A single contact angle, fitted to all pairs, does better, at 0.60. Pairs that reacted in the laboratory were left out, though some are allowed here, such as Ti on MgO. The angle was not scored, and the height and the barrier are unchecked. Three pairs that were found later, on Y₂O₃ and BaTiO₃, were missed by 0.4 to 0.6 J/m², and leave those figures nearly as they are. Only 16 of the listed crystals were compared, so the rest are unchecked, as are films of Sb, Bi and compounds.", "properties": {"work of adhesion": {"bar": "missed, with an error in a change of 0.73 J/m² where at most 0.45 was allowed, and 73% of signs right where 80% were needed", "least_change_taken_as_resolved": "0.8 J/m²"}}, "failed": {"a work of adhesion's change between two substrates": "an error in a change of 0.68 J/m², against a bar of 0.45 and 0.60 for predicting no change"}}, "caution": "Some of these results are doubtful; see the notes after them.", "work_of_adhesion_J_per_m2": 1.19, "work_to_part_J_per_m2": 1.19, "work_to_part_before_sides_relax_J_per_m2": 2.75, "work_to_part_by_PET_MAD_J_per_m2": 0.94, "given_back_as_sides_relax_J_per_m2": {"film": 0.51, "ceramic": 1.04}, "contact_angle_degrees": 81, "metal_surface_energy_J_per_m2": 1.03, "ceramic_surface_energy_mean_of_both_faces_J_per_m2": 2.5, "first_layer_above_highest_ceramic_atom_angstrom": 1.21, "first_layer_to_nearest_ceramic_atom": {"Al–Be": {"least_angstrom": 2.31, "mean_angstrom": 3.2, "film_atoms": 8, "film_atoms_near_the_least": 2, "near_means_within_angstrom": 0.35}, "Al–O": {"least_angstrom": 1.92, "mean_angstrom": 2.72, "film_atoms": 8, "film_atoms_near_the_least": 3, "near_means_within_angstrom": 0.35}, "Al–Al": {"least_angstrom": 2.88, "mean_angstrom": 3.25, "film_atoms": 8, "film_atoms_near_the_least": 6, "near_means_within_angstrom": 0.35}}, "in_the_top_angstrom_of_a_cell_of_the_bare_face": "2 Be and 4 O", "area_angstrom2": 56.7, "film_principal_strains": [0.0615, -0.0315], "angle_as_laid_between_film_shortest_in_plane_bond_and_face_shortest_repeat_degrees": 0.0, "k_mesh": [5, 3, 1], "electron_barrier_with_HSE06_edges_eV": 3.55, "ceramic_HSE06_gap_on_its_mesh_eV": 8.39, "barrier_range_over_the_middle_atoms_eV": 0.49, "barrier_definition": "The bulk's HSE06 conduction edge, lined up on the electrostatic potential at the slab's middle atoms, less the slab's r²SCAN+rVV10 Fermi level. The range is the span of those atoms' line-ups. That span is between single sites of a thin, relaxed slab, and isn't the mean's error. In 173 test designs the innermost atoms alone moved the mean by at most about 0.25 eV.", "bulk_HSE06_and_r2SCAN_edges_seconds_on_16_CPUs": 66, "crystals": ["BeAl₂O₄ is indexed in Pnma, with a = 9.386 Å, b = 5.464 Å, c = 4.415 Å, as DFT relaxed it. It started from the Crystallography Open Database's entry 9005861, which PET-MAD relaxed first."], "structure_relaxed_by_PET_MAD": {"cell_angstrom": [[0.0, 5.464, 0.0], [-10.372, 0.0, 0.0], [0.0, 0.0, 31.632]], "elements": ["Be", "O", "O", "Be", "O", "O", "Al", "Al", "O", "O", "O", "O", "Al", "Al", "Al", "Al", "O", "O", "O", "O", "Al", "Al", "O", "O", "Be", "O", "O", "Be", "Be", "O", "O", "Be", "O", "O", "Al", "Al", "O", "O", "O", "O", "Al", "Al", "Al", "Al", "O", "O", "O", "O", "Al", "Al", "O", "O", "Be", "O", "O", "Be", "Be", "O", "O", "Be", "O", "O", "Al", "Al", "O", "O", "O", "O", "Al", "Al", "Al", "Al", "O", "O", "O", "O", "Al", "Al", "O", "O", "Be", "O", "O", "Be", "Al", "Al", "Al", "Al", "Al", "Al", "Al", "Al", "Al", "Al", "Al", "Al", "Al", "Al", "Al", "Al", "Al", "Al", "Al", "Al", "Al", "Al", "Al", "Al", "Al", "Al", "Al", "Al", "Al", "Al", "Al", "Al"], "positions_angstrom": [[-4.685, 1.367, 5.5], [-4.823, 5.427, 5.797], [-4.823, 2.772, 5.797], [-7.535, 1.367, 6.229], [-9.052, 1.366, 6.188], [-9.594, 4.098, 6.244], [-0.918, 4.098, 6.787], [-5.936, 4.099, 6.508], [-2.63, 4.099, 6.742], [-2.621, 1.367, 6.972], [-7.116, 0.022, 6.949], [-7.116, 2.711, 6.95], [-9.011, 5.452, 7.374], [-9.011, 2.744, 7.374], [-3.685, 5.45, 7.411], [-3.685, 2.748, 7.412], [-0.466, 5.404, 7.964], [-0.466, 2.792, 7.964], [-4.872, 4.099, 7.986], [-4.85, 1.367, 8.235], [-1.513, 1.366, 8.574], [-6.643, 1.367, 8.639], [-8.539, 1.366, 8.664], [-8.842, 4.098, 8.751], [-0.083, 4.098, 8.95], [-2.877, 0.082, 9.176], [-2.877, 2.651, 9.176], [-5.576, 4.098, 9.389], [-3.826, 1.367, 9.554], [-6.537, 5.368, 9.787], [-6.537, 2.829, 9.787], [-9.226, 1.366, 10.092], [-0.539, 1.366, 10.186], [-0.815, 4.098, 10.292], [-2.761, 4.098, 10.375], [-7.964, 4.098, 10.407], [-4.586, 4.098, 10.731], [-4.471, 1.366, 10.99], [-8.955, 0.085, 11.11], [-8.955, 2.647, 11.11], [-0.453, 0.0, 11.482], [-0.453, 2.732, 11.482], [-5.639, 0.0, 11.482], [-5.639, 2.732, 11.482], [-2.319, 5.374, 11.896], [-2.319, 2.821, 11.897], [-6.802, 4.098, 11.973], [-6.69, 1.366, 12.244], [-3.31, 1.366, 12.544], [-8.526, 1.365, 12.565], [-0.097, 1.365, 12.716], [-0.37, 4.098, 12.834], [-2.034, 4.098, 12.878], [-4.728, 0.092, 13.178], [-4.728, 2.638, 13.178], [-7.5, 4.097, 13.363], [-5.683, 1.365, 13.562], [-8.424, 5.389, 13.778], [-8.424, 2.805, 13.778], [-0.758, 1.364, 14.121], [-2.421, 1.364, 14.237], [-2.698, 4.096, 14.327], [-4.639, 4.097, 14.334], [-9.81, 4.096, 14.466], [-6.444, 4.097, 14.69], [-6.382, 1.364, 14.96], [-0.464, 0.089, 15.176], [-0.464, 2.639, 15.173], [-2.337, 0.001, 15.543], [-2.338, 2.727, 15.542], [-7.565, -0.024, 15.453], [-7.564, 2.754, 15.452], [-4.2, 5.387, 15.927], [-4.199, 2.804, 15.927], [-8.667, 4.097, 15.939], [-8.57, 1.364, 16.264], [-5.247, 1.363, 16.448], [-10.368, 1.365, 16.495], [-1.938, 1.364, 16.78], [-2.287, 4.096, 16.853], [-3.935, 4.096, 16.915], [-6.556, 0.074, 17.109], [-6.554, 2.657, 17.105], [-6.339, 4.096, 17.766], [-4.558, 5.463, 19.266], [-12.393, 4.1, 18.749], [-10.039, 5.474, 19.186], [-7.72, 4.078, 19.618], [-4.571, 8.182, 19.264], [-12.522, 6.831, 18.682], [-10.05, 8.169, 19.188], [-7.704, 6.828, 18.023], [-5.973, 6.816, 21.31], [-13.529, 5.449, 21.547], [-11.004, 6.816, 21.425], [-8.466, 5.485, 21.647], [-5.738, 4.084, 21.556], [-13.529, 8.166, 21.543], [-11.058, 4.084, 21.502], [-8.469, 8.139, 21.645], [-6.745, 8.179, 23.829], [-4.152, 6.813, 23.829], [-11.932, 8.179, 23.829], [-9.338, 6.813, 23.829], [-6.745, 5.447, 23.829], [-4.152, 4.081, 23.829], [-11.932, 5.447, 23.829], [-9.338, 4.081, 23.829], [-5.017, 5.447, 26.132], [-12.796, 4.081, 26.132], [-10.203, 5.447, 26.132], [-7.61, 4.081, 26.132], [-5.017, 8.179, 26.132], [-12.796, 6.813, 26.132], [-10.203, 8.179, 26.132], [-7.61, 6.813, 26.132]]}, "structure_relaxed_by_DFT": {"cell_angstrom": [[0.0, 5.464, 0.0], [-10.372, 0.0, 0.0], [0.0, 0.0, 31.632]], "elements": ["Be", "O", "O", "Be", "O", "O", "Al", "Al", "O", "O", "O", "O", "Al", "Al", "Al", "Al", "O", "O", "O", "O", "Al", "Al", "O", "O", "Be", "O", "O", "Be", "Be", "O", "O", "Be", "O", "O", "Al", "Al", "O", "O", "O", "O", "Al", "Al", "Al", "Al", "O", "O", "O", "O", "Al", "Al", "O", "O", "Be", "O", "O", "Be", "Be", "O", "O", "Be", "O", "O", "Al", "Al", "O", "O", "O", "O", "Al", "Al", "Al", "Al", "O", "O", "O", "O", "Al", "Al", "O", "O", "Be", "O", "O", "Be", "Al", "Al", "Al", "Al", "Al", "Al", "Al", "Al", "Al", "Al", "Al", "Al", "Al", "Al", "Al", "Al", "Al", "Al", "Al", "Al", "Al", "Al", "Al", "Al", "Al", "Al", "Al", "Al", "Al", "Al", "Al", "Al"], "positions_angstrom": [[-4.685, 1.367, 5.5], [-4.823, 5.427, 5.797], [-4.823, 2.772, 5.797], [-7.535, 1.367, 6.229], [-9.052, 1.366, 6.188], [-9.594, 4.098, 6.244], [-0.918, 4.098, 6.787], [-5.936, 4.099, 6.508], [-2.63, 4.099, 6.742], [-2.621, 1.367, 6.972], [-7.116, 0.022, 6.949], [-7.116, 2.711, 6.95], [-9.011, 5.452, 7.374], [-9.011, 2.744, 7.374], [-3.685, 5.45, 7.411], [-3.685, 2.748, 7.412], [-0.466, 5.404, 7.964], [-0.466, 2.792, 7.964], [-4.872, 4.099, 7.986], [-4.85, 1.367, 8.235], [-1.513, 1.366, 8.574], [-6.643, 1.367, 8.639], [-8.539, 1.366, 8.664], [-8.842, 4.098, 8.751], [-0.083, 4.098, 8.95], [-2.877, 0.082, 9.176], [-2.877, 2.651, 9.176], [-5.576, 4.098, 9.389], [-3.826, 1.367, 9.554], [-6.537, 5.368, 9.787], [-6.537, 2.829, 9.787], [-9.226, 1.366, 10.092], [-0.539, 1.366, 10.186], [-0.815, 4.098, 10.292], [-2.761, 4.098, 10.375], [-7.964, 4.098, 10.407], [-4.586, 4.098, 10.731], [-4.471, 1.366, 10.99], [-8.955, 0.085, 11.11], [-8.955, 2.647, 11.11], [-0.453, 0.0, 11.482], [-0.453, 2.732, 11.482], [-5.639, 0.0, 11.482], [-5.639, 2.732, 11.482], [-2.322, 5.376, 11.875], [-2.322, 2.819, 11.875], [-6.809, 4.098, 11.958], [-6.694, 1.366, 12.223], [-3.311, 1.366, 12.553], [-8.528, 1.366, 12.575], [-0.103, 1.366, 12.709], [-0.375, 4.098, 12.818], [-2.044, 4.097, 12.872], [-4.731, 0.089, 13.16], [-4.731, 2.642, 13.161], [-7.509, 4.097, 13.354], [-5.685, 1.366, 13.549], [-8.434, 5.389, 13.758], [-8.434, 2.805, 13.758], [-0.765, 1.365, 14.125], [-2.429, 1.365, 14.221], [-2.705, 4.097, 14.31], [-4.643, 4.098, 14.346], [-9.83, 4.097, 14.468], [-6.454, 4.097, 14.667], [-6.395, 1.365, 14.926], [-0.478, 0.087, 15.159], [-0.479, 2.642, 15.159], [-2.349, 0.001, 15.542], [-2.35, 2.728, 15.542], [-7.575, -0.024, 15.438], [-7.575, 2.753, 15.438], [-4.22, 5.385, 15.884], [-4.22, 2.807, 15.885], [-8.675, 4.097, 15.911], [-8.59, 1.364, 16.221], [-5.266, 1.365, 16.412], [-10.391, 1.365, 16.51], [-1.97, 1.364, 16.768], [-2.3, 4.096, 16.839], [-3.946, 4.097, 16.902], [-6.579, 0.078, 17.066], [-6.579, 2.65, 17.066], [-6.277, 4.096, 17.743], [-4.539, 5.455, 19.222], [-12.37, 4.092, 18.738], [-10.009, 5.479, 19.111], [-7.716, 4.09, 19.546], [-4.541, 8.188, 19.223], [-12.481, 6.824, 18.689], [-10.009, 8.164, 19.113], [-7.735, 6.827, 17.959], [-5.91, 6.815, 21.33], [-13.482, 5.451, 21.482], [-10.982, 6.817, 21.368], [-8.445, 5.489, 21.575], [-5.694, 4.083, 21.475], [-13.482, 8.177, 21.483], [-11.012, 4.085, 21.448], [-8.443, 8.146, 21.573], [-6.712, 8.18, 23.735], [-4.119, 6.814, 23.735], [-11.899, 8.18, 23.735], [-9.305, 6.814, 23.735], [-6.712, 5.448, 23.735], [-4.119, 4.082, 23.735], [-11.899, 5.448, 23.735], [-9.305, 4.082, 23.735], [-4.984, 5.448, 26.039], [-12.763, 4.082, 26.039], [-10.17, 5.448, 26.039], [-7.577, 4.082, 26.039], [-4.984, 8.18, 26.039], [-12.763, 6.814, 26.039], [-10.17, 8.18, 26.039], [-7.577, 6.814, 26.039]]}, "notes_on_the_results": {"warnings": ["The first layer has been pulled out of shape. For 1 of its 8 Al, the nearest atom of the film's other layers is 3.83 Å away, against 2.81 Å as it was laid. Parting the film just behind that layer wasn't calculated.", "The ceramic's top, from which the height is taken, is at its highest Be, and 0.27 Å above the bare face's. Of the atoms in its outer 1 Å, 2 of 2 Be have risen by 0.16 to 0.27 Å, 1 of 1 Al has risen by 0.33 Å and 2 of 4 O have sunk by 0.10 Å. The rest have kept their heights within 0.1 Å."]}, "run_times": ["search of a film's placings with PET-MAD (116 atoms): 122 s on 16 vCPUs (AMD EPYC).", "r²SCAN+rVV10 relaxation of a slab, 5 runs (32 to 116 atoms): 31 to 291 s each on 16 vCPUs (AMD EPYC).", "r²SCAN+rVV10 levels of a slab (116 atoms): 47 s on 16 vCPUs (Intel Xeon)."]}